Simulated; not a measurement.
{"series": "The ions of B(NH2)ₙ, in the gas", "what_changes": "the number of NH2 ligands, n", "about": "These values are gathered from the members' own records, and the series may have further members that aren't given here. A pair of members is compared in the methods that have both. The methods disagree on it if two put it in opposite orders, each by more than any stated margin, and it's otherwise too close to tell if one is within that margin. Signs are counted likewise. A percentage is null where the mean size is within the margin. Agreement between methods doesn't show that they're right.", "quantities": [{"quantity": "the vertical ionisation energy, in eV", "methods_and_checks": ["Single points in PySCF, in a triple-zeta basis with diffuse functions (quadruple zeta for CCSD(T)), on ωB97X-D3(BJ) structures, with a shared spin–orbit shift and, unless the value is vertical, zero-point energy. A member may never have been made. The check that follows covers only the members that are marked as within it. On 58 measured vertical ionisation energies of main-group molecules (all closed-shell, and mostly halides, hydrides and organics), ωB97M-V is off by a mean of 0.14 eV (1.3%), which passes the limit of 3% that was set beforehand, as do its trends."], "members": [{"member": "B(NH2)", "note": "It's within the check.", "ωB97M-V": 9.12, "PBE0-D3(BJ)": 8.87, "r²SCAN-D4": 8.71, "B2GP-PLYP-D3(BJ)": 8.92, "CCSD(T)": 9.14}, {"member": "B(NH2)2", "ωB97M-V": 7.61, "PBE0-D3(BJ)": 7.86, "r²SCAN-D4": 7.91, "B2GP-PLYP-D3(BJ)": 7.77, "CCSD(T)": 7.8}, {"member": "B(NH2)3", "note": "It's within the check.", "ωB97M-V": 9.11, "PBE0-D3(BJ)": 8.84, "r²SCAN-D4": 8.62, "B2GP-PLYP-D3(BJ)": 9.08, "CCSD(T)": 9.21}], "agreement": {"margin": 0.05, "all methods": {"on_each_member's_sign": {"agree": 3, "disagree": 0}, "on_each_pair's_order": {"agree": 2, "disagree": 1}}, "PBE0-D3(BJ) against ωB97M-V": {"on_each_member's_sign": {"agree": 3, "disagree": 0}, "on_each_pair's_order": {"agree": 2, "disagree": 0, "too_close_to_tell": 1}, "mean_difference": -0.09, "mean_absolute_difference_as_percent_of_the_mean_size": 3.0, "mean_absolute_difference_in_changes_between_members_as_percent_of_their_mean_size": 34.4}, "r²SCAN-D4 against ωB97M-V": {"on_each_member's_sign": {"agree": 3, "disagree": 0}, "on_each_pair's_order": {"agree": 2, "disagree": 0, "too_close_to_tell": 1}, "mean_difference": -0.2, "mean_absolute_difference_as_percent_of_the_mean_size": 4.6, "mean_absolute_difference_in_changes_between_members_as_percent_of_their_mean_size": 52.3}, "B2GP-PLYP-D3(BJ) against ωB97M-V": {"on_each_member's_sign": {"agree": 3, "disagree": 0}, "on_each_pair's_order": {"agree": 2, "disagree": 0, "too_close_to_tell": 1}, "mean_difference": -0.0233, "mean_absolute_difference_as_percent_of_the_mean_size": 1.5, "mean_absolute_difference_in_changes_between_members_as_percent_of_their_mean_size": 23.8}, "CCSD(T) against ωB97M-V": {"on_each_member's_sign": {"agree": 3, "disagree": 0}, "on_each_pair's_order": {"agree": 2, "disagree": 0, "too_close_to_tell": 1}, "mean_difference": 0.103, "mean_absolute_difference_as_percent_of_the_mean_size": 1.2, "mean_absolute_difference_in_changes_between_members_as_percent_of_their_mean_size": 11.3}}}, {"quantity": "the adiabatic ionisation energy, in eV", "methods_and_checks": ["Single points in PySCF, in a triple-zeta basis with diffuse functions (quadruple zeta for CCSD(T)), on ωB97X-D3(BJ) structures, with a shared spin–orbit shift and, unless the value is vertical, zero-point energy. A member may never have been made. Each ion has the lowest form that any start reached. Other isomers weren't searched for, and may lie lower. The check that follows covers only the members that are marked as within it. On 34 measured adiabatic ionisation energies of main-group molecules (mostly small hydrides, halides and alkyls, and none of Ga, In, Sn or Zn), ωB97M-V is off by a mean of 0.16 eV (1.6%), which passes the limit of 3% that was set beforehand, as do its trends."], "members": [{"member": "B(NH2)", "ωB97M-V": 9.04, "PBE0-D3(BJ)": 8.78, "r²SCAN-D4": 8.63, "B2GP-PLYP-D3(BJ)": 8.84, "CCSD(T)": 9.07}, {"member": "B(NH2)2", "ωB97M-V": 5.65, "PBE0-D3(BJ)": 5.89, "r²SCAN-D4": 5.95, "B2GP-PLYP-D3(BJ)": 5.78, "CCSD(T)": 5.83}, {"member": "B(NH2)3", "ωB97M-V": 8.98, "PBE0-D3(BJ)": 8.73, "r²SCAN-D4": 8.57, "B2GP-PLYP-D3(BJ)": 8.95, "CCSD(T)": 9.08}], "agreement": {"margin": 0.05, "all methods": {"on_each_member's_sign": {"agree": 3, "disagree": 0}, "on_each_pair's_order": {"agree": 2, "disagree": 1}}, "PBE0-D3(BJ) against ωB97M-V": {"on_each_member's_sign": {"agree": 3, "disagree": 0}, "on_each_pair's_order": {"agree": 2, "disagree": 0, "too_close_to_tell": 1}, "mean_difference": -0.09, "mean_absolute_difference_as_percent_of_the_mean_size": 3.2, "mean_absolute_difference_in_changes_between_members_as_percent_of_their_mean_size": 14.7}, "r²SCAN-D4 against ωB97M-V": {"on_each_member's_sign": {"agree": 3, "disagree": 0}, "on_each_pair's_order": {"agree": 3, "disagree": 0}, "mean_difference": -0.173, "mean_absolute_difference_as_percent_of_the_mean_size": 4.7, "mean_absolute_difference_in_changes_between_members_as_percent_of_their_mean_size": 20.9}, "B2GP-PLYP-D3(BJ) against ωB97M-V": {"on_each_member's_sign": {"agree": 3, "disagree": 0}, "on_each_pair's_order": {"agree": 2, "disagree": 1}, "mean_difference": -0.0333, "mean_absolute_difference_as_percent_of_the_mean_size": 1.5, "mean_absolute_difference_in_changes_between_members_as_percent_of_their_mean_size": 9.7}, "CCSD(T) against ωB97M-V": {"on_each_member's_sign": {"agree": 3, "disagree": 0}, "on_each_pair's_order": {"agree": 2, "disagree": 0, "too_close_to_tell": 1}, "mean_difference": 0.103, "mean_absolute_difference_as_percent_of_the_mean_size": 1.3, "mean_absolute_difference_in_changes_between_members_as_percent_of_their_mean_size": 4.4}}}, {"quantity": "the peak of the total cross section for ionisation by electrons, in Å²", "methods_and_checks": ["The binary-encounter-Bethe (BEB) model, on PySCF's Hartree–Fock orbitals with its threshold moved to DFT's ionisation energy, or on G₀W₀'s levels from ωB97X-D3(BJ). Both have core potentials beyond Ne. On 13 measured peak cross sections of main-group molecules (etchants, CO2 and halides of Si, Ga, Ge and Sn), BEB on Hartree–Fock's levels is off by a mean of 1.54 Å² (20.6%), and it misses the limits that were set beforehand (20% in values, 50% in their differences, and 85% of those with the right sign). On those 13, BEB on G₀W₀'s levels is off by 22.7%, and misses the limits too. On 7 more (alcohols, oxides of nitrogen and C2H2), which are too few to judge, the two are off by 12.5% and 20.6%, or 16.1% and 19.5% with a rough value for SiMe4."], "members": [{"member": "B(NH2)", "BEB on Hartree–Fock's levels": 4.62, "BEB on G₀W₀'s levels": 4.82}, {"member": "B(NH2)2", "BEB on Hartree–Fock's levels": 7.11, "BEB on G₀W₀'s levels": 7.74}, {"member": "B(NH2)3", "BEB on Hartree–Fock's levels": 9.76, "BEB on G₀W₀'s levels": 10.5}], "agreement": {"BEB on G₀W₀'s levels against BEB on Hartree–Fock's levels": {"on_each_member's_sign": {"agree": 3, "disagree": 0}, "on_each_pair's_order": {"agree": 3, "disagree": 0}, "mean_difference": 0.523, "mean_absolute_difference_as_percent_of_the_mean_size": 7.3, "mean_absolute_difference_in_changes_between_members_as_percent_of_their_mean_size": 10.5}}}, {"quantity": "the mean static electronic polarisability, in Å³", "methods_and_checks": ["ωB97M-V without its VV10 term, in PySCF, with all electrons in x2c-TZVPPall and diffuse functions. The polarisability is the electronic part alone, from the dipole in small static fields. The check that follows covers only the members that are marked as within it. On 16 measured polarisabilities (of hydrides, halides, three metallocenes and OsO4), ωB97M-V is off by a mean of 0.31 Å³ (3.6%), which passes the limit of 6% that was set beforehand, as do its trends."], "members": [{"member": "B(NH2)", "ωB97M-V": 4.76}, {"member": "B(NH2)2", "ωB97M-V": 5.93}, {"member": "B(NH2)3", "ωB97M-V": 6.4}]}]}